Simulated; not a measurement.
{"formula": "Na4Pu3SbS8", "space_group": "R-3m", "property": "orbital make-up of the electronic states", "method": {"name": "r²SCAN, with Löwdin's projections of the states", "program": "our DFT code", "known_error": "In our tests on 61 crystals, our DFT code and VASP agreed within 0.05 eV on a centre and 1 point on a share nine times in ten, but another choice of orbitals often changes a share by 10 to 60% of itself, and typically moves a centre by 0.1 eV, or by 0.3 for an early metal's d and 0.7 for a metal's p."}, "notes": ["Our DFT code projects the states on free atoms' orbitals, made orthogonal by Löwdin's method, and our own script averages over energy, so counts and shares are approximate.", "A shell's centre is the mean energy of the middle 80% of its filled states, over all its element's atoms, and its marks are the means around their 10% and 90% points. Its count includes its share of the bonds, so a formally empty shell has one too.", "Energies are from the valence-band top, and states are counted down to −12 eV, or −17 for Pu 6d, Sb 5s, Sb 5p and S 3p. A shell may have gaps between its marks, so its centre is a mean and needn't be a level. Weight in a distant band can pull a mark far out, and the centre too.", "In reality the 5f states of Pu are much changed by spin–orbit coupling and by correlation, which are left out, so their figures are only a rough guide.", "The shares of the highest filled and the lowest empty state are means over any states that are degenerate with them. Those within 0.3 eV can differ, since a flatter band nearby can outweigh that state.", "The rest of the states lies in shells that aren't named, such as most elements' outer s, or in no orbital, as between the atoms. Most metals' empty p shells aren't projected on, so their neighbours' counts and shares take in part of that weight.", "The d shell of Pu is wide enough to take in part of the neighbours' states, so its weight in the filled states can be too high.", "These states are calculated without spin–orbit coupling, which would split Sb 5p.", "The remaining notes are on the crystal's structure and ground state.", "A partly filled 5f shell has several states in r²SCAN, and a calculation can end in one that is up to 0.1 eV per atom above the lowest, with another gap and another ranking of the magnetic orders.", "r²SCAN puts the filled 5f levels of plutonium too high and the empty ones too low, so the real gap may be much wider than r²SCAN's.", "With spin–orbit coupling a gap in r²SCAN is usually too narrow, so it needn't be nearer the real one than the gap without.", "r²SCAN can choose the wrong magnetic order, or give one to a crystal that really has none."], "caution": "The crystal's structure or ground state is in some doubt; see the notes after the results.", "values": {"filled_shells": {"Pu 6d": {"electrons_per_atom": 2.0, "centre_eV": null, "lower_mark_eV": null, "upper_mark_eV": -2.1}, "Pu 5f": {"electrons_per_atom": 5.3, "centre_eV": -0.63, "lower_mark_eV": -2.1, "upper_mark_eV": -0.1}, "Sb 5s": {"electrons_per_atom": 1.9, "centre_eV": -8.17, "lower_mark_eV": -13.3, "upper_mark_eV": -1.2}, "Sb 5p": {"electrons_per_atom": 2.1, "centre_eV": null, "lower_mark_eV": null, "upper_mark_eV": -3.6}, "S 3p": {"electrons_per_atom": 4.7, "centre_eV": -2.93, "lower_mark_eV": -4.4, "upper_mark_eV": -1.9}}, "shares_within_0.3_eV_of_the_valence_band_top_percent": {"Pu 5f": 92, "S 3p": 5, "Pu 6d": 1, "the rest": 1}, "shares_within_0.3_eV_of_the_conduction_band_bottom_percent": {"Pu 5f": 86, "S 3p": 7, "Pu 6d": 4, "the rest": 2}, "shares_of_the_highest_filled_state_percent": {"Pu 5f": 98, "S 3p": 2}, "shares_of_the_lowest_empty_state_percent": {"Pu 5f": 88, "Pu 6d": 7, "S 3p": 3, "the rest": 2}, "other_spins_edge_below_the_valence_band_top_eV": 0.86, "other_spins_edge_above_the_conduction_band_bottom_eV": 0.5, "top_and_bottom_have_opposite_spins": false}, "structure": {"cell": {"a": 8.137, "c": 19.764}, "sites": [["Na", "3a", 0, 0, 0], ["Na", "9e", 0.5, 0, 0], ["Pu", "9d", 0.5, 0, 0.5], ["Sb", "3b", 0, 0, 0.5], ["S", "6c", 0, 0, 0.244], ["S", "18h", 0.1652, 0.8348, 0.5767]], "relaxed_in": "r²SCAN", "starting_structure": "a calculated one from the Alexandria database"}, "ground_state": {"method": "r²SCAN", "program": "our DFT code", "energy_above_hull_meV_per_atom": 7, "magnetic_order": "ferromagnetic", "kind_of_order_is_decided_in_this_method": false}, "notes_on_the_results": {"notes": ["Part of Pu 6d lies far down, among the s bands, which pull its lower mark down to −12.8 eV, and can pull its centre too, which comes out at −5.18 eV, so neither is given as a value.", "Part of Sb 5p lies far down, among the s bands, which pull its lower mark down to −11.8 eV, and can pull its centre too, which comes out at −5.16 eV, so neither is given as a value.", "The remaining notes are on the crystal's structure and ground state.", "The ground state's moments on plutonium are the spins alone, without the orbital moments that spin–orbit coupling brings. The real moments on plutonium, and their order, may be quite different, or they may vanish.", "The magnetic order is undecided, since the lowest states are too close to rank with confidence."]}, "run_times": {"this_property": ["Our DFT code, r²SCAN single point with density of states (16 atoms, 5×5×5 k-mesh, 9×9×9 k-mesh for the density of states, spin-polarised): 89 s on 16 vCPUs (Intel Xeon)."]}}